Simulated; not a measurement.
{"formula": "Co3CrSe4", "space_group": "P-43m", "property": "refractive index and optical absorption", "method": {"name": "r²SCAN by independent particles, moved to HSE06's gap, without excitons, local fields, phonons or spin–orbit coupling", "program": "dft", "known_error": "We have no test on magnets, and in our tests on 54 other crystals with direct gaps over 1.2 eV, it missed the refractive index measured below the gap by 3% on average."}, "notes": ["HSE06 can open a false gap in a magnetic chalcogenide, pnictide or intermetallic compound of V, Cr, Fe, Co or Ni that is really a metal, or make a real gap far too wide: in one of our tests three times the measured one.", "The onsets share the error of HSE06's gap. In our tests on 44 magnetic insulators of 3d metals, HSE06 missed the measured gap, mostly an edge of absorption, by 0.7 eV on average, and was usually too wide.", "The remaining notes are on the crystal's structure and ground state.", "r²SCAN's large moments can open a gap in a chalcogenide or pnictide of Fe, Co or Ni that is really a metal, as FeSe is, though a real gap may also be over twice as wide.", "r²SCAN can choose the wrong magnetic order, or give one to a crystal that really has none.", "r²SCAN puts the magnetic metals Cr, Fe and Co too low in energy beside many of their compounds, so this crystal's energy above the hull may be too high."], "caution": "Some of these results are doubtful; see the notes after them.", "structure": {"cell": {"a": 5.505}, "sites": [["Co", "3c", 0, 0.5, 0.5], ["Cr", "1b", 0.5, 0.5, 0.5], ["Se", "4e", 0.2465, 0.2465, 0.2465]], "relaxed_in": "r²SCAN", "starting_structure": "a calculated one from the Alexandria database"}, "values": {"refractive_index_at_long_wavelengths": 3.78, "electronic_permittivity": 14.3, "refractive_index_at_589_nm": 2.71, "abbe_number": null, "onset_of_direct_absorption_at_1_per_μm_eV": 0.81, "onset_above_band_gap_eV": 0.02, "onset_of_direct_absorption_at_10_per_μm_eV": 1.08, "direct_absorption_at_589_nm_per_μm": 31, "efficiency_of_an_ideal_solar_cell_0.5_μm_thick_by_direct_absorption_percent": 25.2}, "ground_state": {"method": "r²SCAN", "program": "dft", "energy_above_hull_meV_per_atom": 123, "magnetic_order": "antiferromagnetic"}, "notes_on_the_results": {"notes": ["Every transition is moved up by 0.52 eV, which makes the least direct gap 0.79 eV, as in HSE06. That is also its band gap.", "The transition across r²SCAN's least direct gap is weak: its Kane energy 2|p|²/m is 0.02 eV, as a mean over polarisations. No transition at that point up to 3.0 eV higher has a mean Kane energy of 1 eV.", "Some polarisation reaches 1 per μm at 0.79 eV, and at 0.90 eV all of them do, a spread of 0.11 eV.", "Up to 8 eV, the mean ε₂, smoothed by 0.1 eV, has peaks of 16 at 1.4 eV and 5.2 at 6.7 eV.", "Light of 589 nm lies above the direct gap, so the index there is the real part of a complex one, which we haven't tested and which can change fast with the wavelength. The mean index doesn't rise from 656 nm to 486, where it is 2.90 and 2.65, so it has no Abbe number.", "Sunlight (AM1.5G) offers 55.0 mA/cm² above the band gap of 0.79 eV, of which a film 500 nm thick on a mirror, with no reflection at its front, absorbs 53.8. With only the radiative loss of a perfect absorber with that gap, a film's efficiency would be 25.2%. That is as uncertain as the absorption near the edge.", "The shift exceeds the gap that it corrects, so the strength of the absorption near the edge is uncertain. Where that absorption is strong, the index is uncertain too, even at long wavelengths. In a magnet one shift for all transitions is crude, and those within an ion's own shell, which colour many such crystals, are missing. Its magnetic order, with its orbitals, has less symmetry than the given structure, and so adds to any difference between polarisations. Domains, or warmth, would average that part out.", "The order of its spins splits polarisations that the given structure makes alike, so the spread of the onsets is unsure, and the birefringence may owe something to that order.", "The remaining notes are on the crystal's structure and ground state.", "In its magnetic order, a distortion strains the crystal by up to 2.1% and shifts atoms by up to 0.05 Å, which is averaged out in the structure that is given."]}, "run_times": {"this_property": ["HSE06 single point with band energies, 3 runs (16 atoms, 24 k-points, spin-polarised): from 1.8 min to 2.4 min (both of those: bands at 8 k-points) on 16 vCPUs (AMD EPYC), summing to 6.4 min.", "PBEsol+U single point, 2 runs (16 atoms, 12 k-points, spin-polarised): 12 to 13 s each on 4 vCPUs (AMD EPYC).", "PBEsol+U search for the lowest filling of the orbitals (16 atoms, 12 k-points, spin-polarised, light settings): 1.9 min on 4 vCPUs (AMD EPYC).", "r²SCAN single point with independent-particle optics (16 atoms, 120 k-points, 60-point k-mesh for the optics, 233 bands, k·p interpolation between the k-points, spin-polarised): 2.7 min on 16 vCPUs (AMD EPYC).", "r²SCAN single point with independent-particle optics (16 atoms, 120 k-points, 1 k-point for the optics, 60 empty bands, spin-polarised): 97 s on 16 vCPUs (AMD EPYC).", "Together these used 3.0 vCPU-hours."]}}